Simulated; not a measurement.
{"formula": "Mg6Ga10Al", "space_group": "P-31m", "property": "relaxed structure and formation energy", "method": {"name": "r²SCAN", "program": "dft", "known_error": "On alloys and other crystals with few anions or none in our tests, it missed measured formation enthalpies by 0.05 eV per atom and volumes by 1.5% on average. Its competing phases and elements may have used any of our builds. Put on one zero, their energies agreed within 0.13 meV per atom in nine of ten, but about one magnetic run in fifty ended in another state."}, "notes": ["A learned potential took the relaxation's first steps, and DFT finished it. No distortion of lower symmetry was looked for, except any that an order of spins or orbitals brings, so the crystal may be unstable against one.", "The hull is built from a list of measured and predicted phases of these elements, in the same method. Most of those were relaxed by a learned potential and then loosely by DFT, which in a few left the potential's cell as it was.", "The states at the Fermi level are averaged over about 0.1 eV.", "A label such as Ga1 counts that element's sites, in the structure's order.", "The formation energy is relative to hcp Mg, α-Ga and fcc Al.", "Our list of phases has no other structure of this formula, so none was compared."], "structure": {"cell": {"a": 8.166, "c": 5.533}, "sites": [["Mg", "6k", 0.3625, 0, 0.1767], ["Ga", "2c", "1/3", "2/3", 0], ["Ga", "2d", "1/3", "2/3", 0.5], ["Ga", "6k", 0.2708, 0, 0.6632], ["Al", "1a", 0, 0, 0]], "relaxed_in": "r²SCAN", "before_relaxation": {"source": "a calculated one from the Alexandria database", "space_group": "P-31m", "cell": {"a": 8.328, "c": 5.532}, "sites": [["Mg", "6k", 0.3645, 0, 0.1813], ["Ga", "2c", "1/3", "2/3", 0], ["Ga", "2d", "1/3", "2/3", 0.5], ["Ga", "6k", 0.2719, 0, 0.6694], ["Al", "1a", 0, 0, 0]]}}, "values": {"formation_energy_eV_per_atom": 0.0, "energy_above_hull_meV_per_atom": 146, "cohesive_energy_eV_per_atom": 2.49, "band_gap_eV": 0.0, "states_at_fermi_level_per_eV_per_atom": 0.37, "unenhanced_sommerfeld_coefficient_mJ_per_K2_per_mol_of_atoms": 0.87, "density_g_per_cm3": 4.52, "volume_Å3_per_atom": 18.79, "magnetic_order": "none", "dimensions_of_bonding": 3, "is_polar": false, "nearest_neighbours_Å": {"Ga–Ga": 2.77, "Mg–Ga": 2.79, "Ga–Al": 2.89}, "neighbours": {"Mg": "9 Ga at 2.79 to 3.16 Å, 1 Mg at 2.98 Å and 1 Al at 3.12 Å", "Ga1": "2 Ga at 2.77 Å and 6 Mg at 2.79 Å", "Ga2": "8 Ga (2 at 2.77 and 6 at 3.14 Å, the nearest two 180° apart) and 6 Mg at 3.16 Å", "Ga3": "5 Mg at 2.79 to 3.12 Å, 4 Ga (2 at 2.85 and 2 at 3.14 Å) and 1 Al at 2.89 Å", "Al": "6 Ga at 2.89 Å and 6 Mg at 3.12 Å"}, "lowest_mixture_of_other_formulas": [{"formula": "MgGa2", "space_group": "P6_3/mmc", "share_of_atoms": 0.706, "formation_energy_eV_per_atom": -0.149, "structure_is_from": "the Materials Project"}, {"formula": "MgGaAl", "space_group": "Pnma", "share_of_atoms": 0.176, "formation_energy_eV_per_atom": -0.119, "structure_is_from": "Alexandria"}, {"formula": "MgGa", "space_group": "Cmcm", "share_of_atoms": 0.118, "formation_energy_eV_per_atom": -0.173, "structure_is_by_analogy": true}], "energy_above_that_mixture_meV_per_atom": 146}, "notes_on_the_results": {"notes": ["No moments survive from a start with parallel spins."]}, "run_times": {"relaxation_and_ground_state": ["The learned potential PET-MAD, first guess at the structure, which DFT may not use (17 atoms): 16 s on 4 vCPUs (AMD EPYC).", "r²SCAN single point, 2 runs (17 atoms): 11 s (45 k-points, spin-polarised) and 20 s (175 k-points, light settings) on 4 vCPUs.", "r²SCAN single point (17 atoms, 175 k-points, spin-polarised, light settings): 14 s on 16 vCPUs (Intel Xeon).", "r²SCAN relaxation, 3 runs (17 atoms): from 8 s (175 k-points, 7 steps) to 11 s (324 k-points, 5 steps) on 16 vCPUs, summing to 30 s.", "r²SCAN single point with band energies (17 atoms, 175 k-points, bands at 95 k-points): 20 s on 16 vCPUs (Intel Xeon).", "Together these used 20 vCPU-minutes."]}}